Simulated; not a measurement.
{"formula": "Ca3Ag6In5", "space_group": "Immm", "property": "orbital make-up of the electronic states", "method": {"name": "r²SCAN, with Löwdin's projections of the states", "program": "our DFT code", "known_error": "In our tests on 61 crystals, our DFT code and VASP agreed within 0.05 eV on a centre and 1 point on a share nine times in ten, but another choice of orbitals often changes a share by 10 to 60% of itself, and typically moves a centre by 0.1 eV, or by 0.3 for an early metal's d and 0.7 for a metal's p."}, "notes": ["Our DFT code projects the states on free atoms' orbitals, made orthogonal by Löwdin's method, and our own script averages over energy, so counts and shares are approximate.", "A shell's centre is the mean energy of the middle 80% of its filled states, over all its element's atoms, and its marks are the means around their 10% and 90% points. Its count includes its share of the bonds, so a formally empty shell has one too.", "Energies are from the Fermi level, and states are counted down to −12 eV, or −17 for In 5s and In 5p. A shell may have gaps between its marks, so its centre is a mean and needn't be a level. Weight in a distant band can pull a mark far out, and the centre too.", "Densities of states are of both spins, and are converged to about 5%, except beside narrow peaks and in dips. Those at the Fermi level are averaged over about 0.1 eV, so beside a steep edge they take in its tail.", "The rest of the states lies in shells that aren't named, such as most elements' outer s, or in no orbital, as between the atoms. Most metals' empty p shells aren't projected on, so their neighbours' counts and shares take in part of that weight.", "The empty d shell of Ca is projected on for the shares, and not for the counts.", "The d shell of Ca is wide enough to take in part of the neighbours' states, so its weight at the Fermi level can be too high.", "These states are calculated without spin–orbit coupling, which would split In 5p."], "structure": {"cell": {"a": 4.76, "b": 9.854, "c": 13.745}, "sites": [["Ca", "2a", 0, 0, 0], ["Ca", "4i", 0, 0, 0.3082], ["Ag", "4h", 0, 0.19, 0.5], ["Ag", "8l", 0, 0.2756, 0.1228], ["In", "2d", 0.5, 0, 0.5], ["In", "8l", 0, 0.3516, 0.327]], "relaxed_in": "r²SCAN", "starting_structure": "a calculated one from the Alexandria database"}, "values": {"filled_shells": {"Ag 4d": {"electrons_per_atom": 9.8, "centre_eV": -5.13, "lower_mark_eV": -5.9, "upper_mark_eV": -4.3}, "In 5s": {"electrons_per_atom": 1.4, "centre_eV": -5.74, "lower_mark_eV": -7.8, "upper_mark_eV": -1.6}, "In 5p": {"electrons_per_atom": 2.7, "centre_eV": -2.41, "lower_mark_eV": -5.9, "upper_mark_eV": -0.4}}, "states_at_the_fermi_level_per_eV_per_atom": 0.41, "mean_states_per_eV_per_atom_in_ranges_from_the_fermi_level": {"−1.5 to 0 eV": 0.4, "−0.3 to 0 eV": 0.42, "0 to 0.3 eV": 0.43, "0 to 1.5 eV": 0.38}, "shares_at_the_fermi_level_percent": {"In 5p": 54, "Ca 3d": 20, "Ag 4d": 6, "In 5s": 5, "the rest": 14}, "states_at_the_fermi_level_per_eV_per_atom_of_its_element": {"Ca 3d": 0.38, "Ag 4d": 0.058, "In 5s": 0.061, "In 5p": 0.62}}, "ground_state": {"method": "r²SCAN", "program": "our DFT code", "energy_above_hull_meV_per_atom": 19, "magnetic_order": "none"}, "notes_on_the_results": {"notes": ["Within 1.5 eV of the Fermi level the density of states, per eV and atom and averaged over about 0.1 eV, is highest (0.45) at −0.30 eV. Within 1.5 eV of the Fermi level it is lowest (0.28) at the upper end of that range."]}, "run_times": {"this_property": ["Our DFT code, r²SCAN single point with density of states, 2 runs (14 atoms, 8×8×8 k-mesh, 15×15×15 k-mesh for the density of states): 1.7 to 3.1 min each on 16 vCPUs.", "Of these, the runs added for the analysis of the shells (methods run: r²SCAN) used 49 vCPU-minutes.", "Of these, the runs added for the analysis of the Fermi level (methods run: r²SCAN) used 27 vCPU-minutes.", "A calculation may also rest on runs that weren't added for it."]}}